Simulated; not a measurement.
{"formula": "NaPmTe2", "space_group": "R-3m", "property": "refractive index and optical absorption", "method": {"name": "r²SCAN+rVV10 by independent particles, moved to HSE06's gap, without excitons, local fields, phonons or spin–orbit coupling", "program": "our DFT code", "known_error": "We have no test with 4f electrons held in the core, and in our tests on 54 other crystals with direct gaps over 1.2 eV, it missed the refractive index measured below the gap by 3% on average."}, "notes": ["The 4f electrons of Pm are held in the core, so every transition from or to them is missing, and the real crystal can absorb light below these onsets.", "The onsets share the error of HSE06's gap. In our tests on six semiconductors with 4f electrons in the core, HSE06's gap was narrower than the measured one, mostly an edge of absorption, by 0.35 eV on average and by up to 0.6.", "Coordinates of k are in the reciprocal axes of the conventional cell.", "The remaining notes are on the crystal's structure and ground state.", "Pm is calculated as trivalent, with its 4f electrons held in the core, so their moment and levels are left out. Its PAW file is pslibrary's, regenerated with an added f projector that was set by agreement with VASP.", "The gap in r²SCAN+rVV10 is typically 20 to 30% too narrow, by our tests.", "With spin–orbit coupling a gap in r²SCAN+rVV10 is usually too narrow, so it needn't be nearer the real one than the gap without.", "The ground state's values with spin–orbit coupling are our DFT code's without it, plus the changes that VASP finds in r²SCAN, since our DFT code can't add it with our PAW files that hold 4f electrons in the core."], "caution": "Some of these results are doubtful; see the notes after them.", "values": {"refractive_index_at_long_wavelengths": 2.64, "electronic_permittivity": 6.95, "refractive_index_at_589_nm": 3.01, "refractive_index_at_589_nm_by_polarisation": {"across c": 3.11, "along c": 2.79}, "birefringence_at_long_wavelengths": 0.172, "birefringence_at_589_nm": 0.316, "abbe_number": null, "onset_of_direct_absorption_at_1_per_μm_eV": 2.77, "onset_above_band_gap_eV": 1.06, "onset_of_direct_absorption_at_10_per_μm_eV": 2.81, "direct_absorption_at_589_nm_per_μm": 0, "efficiency_of_an_ideal_solar_cell_0.5_μm_thick_by_direct_absorption_percent": 4.2}, "structure": {"cell": {"a": 4.487, "c": 22.311}, "sites": [["Na", "3a", 0, 0, 0], ["Pm", "3b", 0, 0, 0.5], ["Te", "6c", 0, 0, 0.2472]], "relaxed_in": "r²SCAN+rVV10", "starting_structure": "a calculated one from the Open Quantum Materials Database"}, "ground_state": {"method": "r²SCAN+rVV10", "program": "our DFT code", "energy_above_hull_meV_per_atom": 0, "magnetic_order_without_4f_moments": "none"}, "notes_on_the_results": {"notes": ["Every transition is moved up by 0.42 eV, which makes the least direct gap 2.77 eV, as in HSE06. The band gap in HSE06 is 1.71 eV, and without phonons nothing is absorbed between the two.", "The transition across r²SCAN+rVV10's least direct gap, at the zone-boundary point k = (0, 0.5, 1), is allowed: its Kane energy 2|p|²/m is 2.29 eV, as a mean over polarisations (3.4 across c and 0.00 along c). Another strong transition lies only 0.07 eV higher, and isn't counted.", "The polarisations' onsets lie close together: their spread, from where one reaches 1 per μm to where all do, is 0.03 eV.", "Up to 10 eV, the mean ε₂, smoothed by 0.1 eV, has peaks of 15 at 3.1 eV, 11 at 5.2 eV and 3.2 at 9.2 eV.", "The mean index rises by 0.5207 from 656 to 486 nm, for an Abbe number of 3.9, which doesn't count, since with phonons the crystal would absorb some of that light across its indirect gap.", "Sunlight (AM1.5G) offers 22.3 mA/cm² above the band gap of 1.71 eV, of which a film 500 nm thick on a mirror, with no reflection at its front, absorbs 3.4 by direct transitions. With only the radiative loss of a perfect absorber with that gap, a film's efficiency would be 4.2%. With so indirect a gap a real film also absorbs with a phonon's help, as silicon does, and could be far more efficient.", "Spin–orbit coupling, which is left out, narrows the least direct gap by an estimated 0.27 eV, and may move the onsets by as much.", "The remaining notes are on the crystal's structure and ground state.", "The ground state's band edges weren't searched for again with spin–orbit coupling, so its gap with that may be too wide."]}, "run_times": {"this_property": ["Our DFT code, HSE06 single point with band energies (4 atoms, 108 k-points, bands at 2 k-points): 31 s on 16 vCPUs (Intel Xeon).", "Our DFT code, r²SCAN+rVV10 single point with independent-particle optics (4 atoms, 196 k-points, 55 bands, k·p interpolation between the k-points): 55 s on 4 vCPUs (Intel Xeon).", "Our DFT code, r²SCAN+rVV10 single point with independent-particle optics (4 atoms, 196 k-points, 1 k-point for the optics, 14 empty bands): 23 s on 4 vCPUs (Intel Xeon).", "Together these used 13 vCPU-minutes."]}}